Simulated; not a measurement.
{"material": "amorphous SiO₂/largely crystalline HfO₂ with an oxide layer of 75% Al and 25% Y", "family": "dipole layers between amorphous silica and largely crystalline hafnia", "design": {"dopant": "Al", "codopant": "Y", "share": 25}, "added_cations_1e14_per_cm2": {"Al": 5.44, "Y": 1.81}, "method": "Learned potentials made this structure. NEP89 quenched the two films, and PET-MAD relaxed them, and then, with every mass set to 25 u, melted the middle of the stack at 5000 K, held it at 3200 K for 4.5 ps, cooled it to 1400 K in 9 ps and then to 100 K, and relaxed it. r²SCAN at 500 eV (PAW, Γ point, dipole correction) then relaxed it for up to 12 steps, towards 0.12 eV/Å. Atoms tagged 0 stayed where the potentials put them, and those tagged 2 moved as one body. The undoped stacks' and crystalline oxides' values were calculated beforehand in the DFT code, with the same PAW files. A threshold shift is the vacuum step of a blank, which is the same stack with a layer of HfO₂, less this stack's.", "check_against_measurements": "This method missed its check: for six elements, differences between mean shifts were 0.32 V off, where 0.25 was allowed and predicting no change gives 0.44. That supports a large change's direction, and not its size. The other quantities are unchecked. Measured with Al alone, in other stacks: +40 mV for each 10¹⁴/cm² (Suarez-Segovia et al., IEEE Electron Device Letters), and +0.12 V for 0.56 nm of its oxide (Zheng et al., IEEE Transactions on Electron Devices, 2022). Measured with Y alone, in other stacks: −0.14 V for 0.1 nm of its oxide, and −0.22 V for 0.7 nm (Zheng et al., IEEE Transactions on Electron Devices, 2022).", "limits": "There is no silicon channel, gate metal or fixed charge, and the layer was put at the interface by hand. The potentials have no explicit long-range electrostatics. PET-MAD's energies favour large dipoles more than r²SCAN's do, so it probably exaggerates differences between layers. The slab's free faces can set its gap. The melt's height is fixed by an assumed volume for each oxide, which the added thickness mostly repeats.", "note": "This is one small glass. Its step scatters from glass to glass by 0.6 to 1.2 V, depending on the layer, so only the mean of many is a prediction. A state's shares are as the DFT code divides it among the atoms, and another division would give other shares.", "zero_of_the_shifts": "The blank only adds HfO₂ to HfO₂, which should shift nothing, yet its vacuum step lies 0.26 ± 0.05 V from that of the stack with no layer, for an unknown cause. So the zero of these shifts is unsure by about that much, and those from the blank were mostly more negative than the measured ones. This layer's mean shift is negative from the blank and positive from the stack with no layer, so the calculation doesn't show which way it moves a threshold.", "threshold_shift_of_all_cells_V": {"mean": -0.074, "standard_error": 0.081, "cells": 128, "mean_from_the_stack_with_no_layer": 0.19}, "r2SCAN": {"vacuum_step_hafnia_less_silica_eV": -1.623, "slab_gap_eV": 3.834, "highest_filled_state_shares": {"Si": 0.0, "O": 0.94, "Hf": 0.01, "Al": 0.04, "Y": 0.01}, "lowest_empty_state_shares": {"Si": 0.0, "O": 0.4, "Hf": 0.6, "Al": 0.0, "Y": 0.0}, "threshold_shift_V": 0.143, "largest_force_left_eV_per_angstrom": 0.113, "dopants": {"Al": {"effective_coordination_number": 4.06, "oxygen_bond_angstrom": 1.802, "share_of_its_oxygens_on_Si": 0.47, "share_of_its_oxygens_on_Hf": 0.32}, "Y": {"effective_coordination_number": 4.58, "oxygen_bond_angstrom": 2.241, "share_of_its_oxygens_on_Si": 0.5, "share_of_its_oxygens_on_Hf": 0.38}}, "Si_O_Si_bridges": 43, "oxygens_on_one_Si": 10, "O_O_bonds": 0}, "structure_from_the_learned_potentials": {"cell_angstrom": [10.5, 10.5, 29.0], "elements": "Si O Si O O O O O O Si O O Si O O O Si O O O Si O O O Si O O O O O Si O Si Si Si Si Si Si O O O O O Si Si O O O Si O O Si O Si Si O O Si O Si O O O O Si O O O O O Si O O Hf O O O O O O O O Hf Hf O Hf O O Hf O O O O O O O O O Hf Hf Hf Hf Hf Hf Hf O Hf O O O O O Hf Hf Hf Hf O O O Hf O O O Hf O O O Hf O O O O O Hf Hf O O O O Hf O Hf O O O O Al O O O Al Al O O O Y Al Al Al O O O Y O", "tags": "00101001100001000111111100000101000011100011011011010110011001000110111021122122111211212121211222121211122111121121221122221122221212211212122111111111111111111111", "positions_angstrom": [[4.132, 8.754, 6.1], [2.688, 8.373, 5.399], [8.503, 9.355, 13.435], [7.721, 10.191, 6.462], [5.189, 10.373, 15.041], [3.812, 10.216, 6.708], [1.936, 1.716, 6.219], [5.293, 1.669, 10.089], [4.055, 8.85, 12.648], [5.612, 3.394, 6.812], [0.353, 2.418, 8.309], [10.269, 0.332, 6.815], [8.254, 7.881, 8.636], [9.544, 3.234, 10.4], [8.756, 3.938, 8.071], [3.432, 5.638, 8.519], [9.342, 2.672, 8.902], [3.038, 2.383, 10.837], [1.59, 9.166, 11.779], [7.116, 3.26, 10.916], [3.154, 8.993, 11.344], [4.865, 4.389, 10.693], [9.038, 3.656, 12.932], [1.497, 6.078, 10.202], [0.407, 1.832, 6.77], [3.043, 1.366, 8.488], [9.001, 9.326, 8.619], [4.945, 4.82, 6.389], [0.233, 7.231, 5.72], [7.918, 7.968, 12.748], [9.237, 6.753, 6.159], [3.588, 10.302, 10.523], [8.638, 3.799, 6.444], [2.546, 6.866, 9.144], [3.883, 5.871, 6.964], [1.753, 7.31, 6.246], [1.706, 5.54, 11.729], [8.497, 3.942, 11.4], [7.279, 10.464, 13.527], [9.83, 2.774, 5.943], [2.514, 5.866, 6.068], [5.71, 3.415, 8.417], [2.8, 2.26, 13.565], [2.105, 2.377, 12.117], [7.04, 8.724, 6.242], [1.367, 3.861, 11.948], [1.19, 0.041, 14.093], [8.46, 1.379, 8.424], [5.746, 3.22, 10.023], [9.66, 9.903, 12.435], [4.424, 7.41, 6.988], [7.434, 6.957, 11.578], [5.634, 8.903, 5.438], [4.804, 5.339, 12.021], [0.728, 10.297, 12.584], [9.16, 6.843, 7.782], [8.917, 5.226, 5.731], [3.736, 1.254, 9.945], [7.819, 7.535, 10.125], [3.354, 1.25, 6.92], [6.888, 8.104, 7.764], [0.594, 5.878, 12.858], [7.098, 3.296, 6.147], [4.581, 2.198, 6.408], [8.854, 0.055, 7.574], [0.942, 1.271, 11.874], [6.118, 2.271, 14.614], [1.863, 7.658, 7.866], [3.249, 5.81, 12.159], [3.308, 7.858, 10.164], [6.603, 0.732, 14.803], [8.114, 7.74, 5.496], [9.113, 1.501, 23.547], [6.697, 1.491, 18.219], [8.016, 4.953, 19.872], [6.304, 1.499, 23.597], [9.114, 5.004, 23.545], [0.01, 8.474, 19.837], [1.374, 3.25, 21.786], [3.869, 8.5, 23.548], [5.225, 8.528, 19.739], [0.03, 5.0, 19.829], [1.264, 8.421, 18.299], [10.408, 10.248, 23.174], [7.904, 3.185, 18.018], [4.111, 3.218, 19.373], [3.864, 1.506, 23.543], [5.214, 5.016, 19.381], [7.741, 1.501, 22.074], [5.282, 1.468, 19.684], [3.905, 6.749, 21.588], [2.492, 10.156, 17.895], [9.12, 8.502, 23.548], [5.206, 7.028, 17.642], [2.701, 8.548, 19.917], [3.861, 5.004, 23.549], [6.303, 4.999, 23.599], [3.899, 3.257, 21.588], [6.731, 4.905, 17.996], [5.158, 6.75, 23.174], [6.611, 8.43, 18.339], [2.492, 5.001, 22.072], [9.369, 3.223, 19.446], [9.277, 6.679, 19.478], [4.048, 6.771, 19.436], [6.624, 3.251, 21.785], [10.411, 6.75, 23.17], [8.008, 1.496, 19.914], [3.497, 8.634, 15.756], [7.958, 8.41, 19.951], [2.729, 1.521, 19.794], [9.15, 3.249, 21.591], [1.403, 5.058, 18.354], [1.43, 1.71, 17.862], [7.741, 5.001, 22.074], [3.953, 10.291, 19.475], [9.153, 10.249, 21.59], [1.054, 5.001, 23.595], [5.87, 6.564, 11.759], [9.277, 10.158, 19.466], [1.054, 1.499, 23.601], [6.31, 8.502, 23.6], [6.627, 10.249, 21.782], [5.153, 3.251, 23.172], [6.618, 4.844, 16.057], [10.134, 9.586, 17.607], [6.629, 6.752, 21.787], [5.161, 10.249, 23.172], [1.377, 10.251, 21.786], [3.904, 10.247, 21.591], [0.138, 6.686, 17.914], [9.154, 6.752, 21.588], [5.339, 3.014, 17.648], [2.496, 8.502, 22.074], [2.49, 1.501, 22.075], [2.699, 3.382, 17.907], [2.749, 5.017, 19.927], [1.38, 6.752, 21.78], [2.595, 6.821, 18.046], [10.404, 3.249, 23.174], [2.899, 1.41, 16.076], [7.745, 8.501, 22.075], [1.06, 8.499, 23.597], [0.265, 1.165, 16.26], [3.584, 5.354, 15.882], [7.714, 0.822, 16.034], [4.35, 6.91, 16.031], [10.482, 1.323, 19.29], [9.097, 9.245, 14.928], [0.226, 3.427, 17.896], [4.634, 8.78, 14.269], [1.465, 1.616, 14.857], [5.219, 4.512, 13.343], [8.241, 5.531, 11.586], [7.671, 10.154, 18.191], [4.113, 3.422, 15.407], [9.44, 10.447, 16.156], [3.775, 10.291, 16.412], [0.221, 4.209, 13.391], [5.481, 7.378, 14.776], [0.731, 3.253, 14.687], [7.763, 6.744, 18.046], [7.125, 4.149, 14.218], [5.113, 10.295, 17.703]]}, "structure_after_r2SCAN": {"cell_angstrom": [10.5, 10.5, 29.0], "elements": "Si O Si O O O O O O Si O O Si O O O Si O O O Si O O O Si O O O O O Si O Si Si Si Si Si Si O O O O O Si Si O O O Si O O Si O Si Si O O Si O Si O O O O Si O O O O O Si O O Hf O O O O O O O O Hf Hf O Hf O O Hf O O O O O O O O O Hf Hf Hf Hf Hf Hf Hf O Hf O O O O O Hf Hf Hf Hf O O O Hf O O O Hf O O O Hf O O O O O Hf Hf O O O O Hf O Hf O O O O Al O O O Al Al O O O Y Al Al Al O O O Y O", "tags": "00101001100001000111111100000101000011100011011011010110011001000110111021122122111211212121211222121211122111121121221122221122221212211212122111111111111111111111", "positions_angstrom": [[4.132, 8.754, 6.1], [2.688, 8.373, 5.399], [8.321, 9.144, 13.24], [7.721, 10.191, 6.462], [4.885, 9.981, 14.927], [3.812, 10.216, 6.708], [1.936, 1.716, 6.219], [5.228, 1.617, 10.082], [3.812, 8.634, 12.6], [5.612, 3.394, 6.812], [0.353, 2.418, 8.309], [10.269, 0.332, 6.815], [8.254, 7.881, 8.636], [9.472, 3.123, 10.429], [8.756, 3.938, 8.071], [3.432, 5.638, 8.519], [9.342, 2.672, 8.902], [2.923, 2.343, 10.832], [1.402, 9.063, 11.539], [7.006, 3.207, 10.971], [3.009, 8.939, 11.276], [4.727, 4.289, 10.609], [8.856, 3.715, 12.926], [1.485, 6.078, 10.211], [0.407, 1.832, 6.77], [3.043, 1.366, 8.488], [9.001, 9.326, 8.619], [4.945, 4.82, 6.389], [0.233, 7.231, 5.72], [7.808, 7.705, 12.689], [9.237, 6.753, 6.159], [3.503, 10.307, 10.612], [8.638, 3.799, 6.444], [2.546, 6.866, 9.144], [3.883, 5.871, 6.964], [1.753, 7.31, 6.246], [1.626, 5.465, 11.721], [8.412, 3.896, 11.354], [7.032, 10.174, 13.354], [9.83, 2.774, 5.943], [2.514, 5.866, 6.068], [5.71, 3.415, 8.417], [2.52, 2.053, 13.492], [1.888, 2.255, 12.024], [7.04, 8.724, 6.242], [1.212, 3.778, 11.915], [0.929, -0.159, 13.864], [8.46, 1.379, 8.424], [5.683, 3.16, 10.004], [9.424, 9.753, 12.208], [4.424, 7.41, 6.988], [7.36, 6.799, 11.443], [5.634, 8.903, 5.438], [4.709, 5.177, 11.968], [0.497, 10.158, 12.345], [9.16, 6.843, 7.782], [8.917, 5.226, 5.731], [3.668, 1.227, 9.964], [7.702, 7.591, 10.093], [3.354, 1.25, 6.92], [6.888, 8.104, 7.764], [0.536, 5.8, 12.878], [7.098, 3.296, 6.147], [4.581, 2.198, 6.408], [8.854, 0.055, 7.574], [0.736, 1.158, 11.684], [5.769, 1.866, 14.428], [1.863, 7.658, 7.866], [3.174, 5.682, 12.156], [3.337, 7.868, 10.094], [6.262, 0.341, 14.631], [8.114, 7.74, 5.496], [8.438, 1.004, 23.345], [6.072, 1.005, 18.067], [7.349, 4.475, 19.68], [5.63, 1.001, 23.395], [8.439, 4.506, 23.342], [-0.647, 7.994, 19.625], [0.7, 2.752, 21.583], [3.195, 8.002, 23.346], [4.574, 8.043, 19.533], [-0.634, 4.533, 19.628], [0.645, 7.949, 18.11], [9.734, 9.751, 22.972], [7.279, 2.711, 17.829], [3.472, 2.739, 19.211], [3.19, 1.009, 23.341], [4.558, 4.534, 19.243], [7.067, 1.003, 21.872], [4.641, 0.978, 19.518], [3.231, 6.252, 21.386], [1.922, 9.668, 17.681], [8.445, 8.004, 23.346], [4.598, 6.496, 17.49], [2.038, 8.06, 19.718], [3.187, 4.506, 23.346], [5.628, 4.502, 23.396], [3.224, 2.759, 21.386], [6.07, 4.432, 17.859], [4.484, 6.253, 22.972], [5.983, 7.952, 18.141], [1.818, 4.504, 21.87], [8.731, 2.745, 19.251], [8.631, 6.206, 19.275], [3.393, 6.284, 19.24], [5.95, 2.753, 21.582], [9.736, 6.253, 22.967], [7.362, 1.007, 19.721], [3.088, 8.236, 15.553], [7.301, 7.92, 19.747], [2.086, 1.028, 19.601], [8.476, 2.752, 21.388], [0.75, 4.588, 18.163], [0.855, 1.264, 17.713], [7.066, 4.503, 21.872], [3.334, 9.799, 19.284], [8.478, 9.751, 21.388], [0.38, 4.503, 23.393], [5.825, 6.35, 11.693], [8.652, 9.691, 19.27], [0.379, 1.002, 23.399], [5.636, 8.004, 23.397], [5.953, 9.752, 21.58], [4.479, 2.753, 22.97], [5.93, 4.317, 15.914], [9.602, 9.232, 17.435], [5.954, 6.254, 21.585], [4.486, 9.751, 22.97], [0.703, 9.753, 21.584], [3.229, 9.75, 21.389], [-0.506, 6.231, 17.716], [8.479, 6.254, 21.386], [4.733, 2.557, 17.523], [1.822, 8.004, 21.872], [1.816, 1.003, 21.872], [2.079, 2.942, 17.749], [2.08, 4.547, 19.741], [0.706, 6.255, 21.578], [1.965, 6.338, 17.834], [9.73, 2.752, 22.972], [2.482, 1.013, 15.954], [7.071, 8.003, 21.873], [0.386, 8.001, 23.395], [-0.16, 0.818, 16.026], [3.068, 4.967, 15.606], [7.34, 0.425, 15.885], [3.864, 6.482, 15.817], [9.844, 0.869, 19.112], [8.915, 8.975, 14.71], [-0.403, 2.949, 17.726], [4.34, 8.415, 14.197], [1.138, 1.364, 14.712], [5.1, 4.254, 13.223], [8.295, 5.484, 11.221], [7.055, 9.666, 17.998], [3.8, 3.08, 15.267], [9.027, 10.126, 15.977], [3.244, 9.881, 16.24], [0.088, 4.142, 13.381], [5.136, 6.991, 14.721], [0.444, 3.028, 14.617], [7.143, 6.261, 17.834], [6.861, 3.685, 14.188], [4.538, 9.831, 17.545]]}, "run_times": ["melt and quench of 2 cells with the learned potential PET-MAD, 64 runs (164 atoms): 2,008 to 5,995 s each on 4 vCPUs (AMD EPYC, Intel Xeon).", "r²SCAN relaxation, 128 runs (164 atoms): 88 to 833 s each on 16 vCPUs (AMD EPYC, Intel Xeon).", "HSE06 single point, 4 runs (164 atoms): 411 to 614 s each on 16 vCPUs (AMD EPYC)."]}